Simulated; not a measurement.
{"formula": "Ge", "space_group": "Fd-3m", "property": "a dopant's or impurity's charge states, levels and formation energy", "of": {"defect": "Se on Ge's site"}, "series": ["Guests on Ge's site in Ge (Fd-3m)", "Se on Ge's site in different crystals"], "results": {"r²SCAN": {"method": {"name": "r²SCAN supercell at one k-point, searched from several starting structures in PBEsol, corrected for its size, and set against HSE06's band edges, with the energies of the states that are stable or nearly so from a larger supercell of 128 atoms at four k-points", "program": "VASP 6.6.1 for the supercells and the alignment of the band edges, and our DFT code for the host's permittivities, gap in HSE06 and competing phases, with our own scripts for the search, the relaxations and the size correction", "known_error": "As it's run here, against 16 measured levels of s and p elements on a site (12 in Si or Ge), this method was 0.09 eV off on average, or 7% of the gap (34% at worst), where guessing mid-gap is 31% off. That passed our mark. It gave no value for 2 more. For impurities of all sorts it missed our pass mark in Ge, since it lacked over a fifth of the levels and it often mistook the change from one guest to another: 29 levels were 24% of the gap off on average, and mostly too high. The tests of the method as it's run here weren't blind: the calculation, and our rules for which values count, were refined after results on those cases had been seen, though nothing was fitted to them. Formation energies were checked only for 8 interstitial 3d metals in Si, and were 0.43 eV (16%) from measured ones on average, and mostly too low.", "formation_energies": "They are VASP's, all lowered by 0.01 eV, which is our DFT code's difference from it on single points at a charge of +1, each with its own elements. That is because VASP's PAW files here are lighter."}, "values": {"host_band_gap_in_HSE06_eV": 0.76, "stable_charges": [2, 1, 0], "transition_levels": [{"charges": "+2/+1", "above_valence_band_eV": 0.18, "below_conduction_band_eV": 0.58}, {"charges": "+1/0", "above_valence_band_eV": 0.52, "below_conduction_band_eV": 0.24}], "formation_energy_with_fermi_level_at_valence_band_top_eV": {"+2": 1.35, "+1": 1.53, "0": 2.05, "-1": 3.06, "-2": 4.33}, "formation_energy_with_fermi_level_in_mid_gap_eV": 1.91, "growth_for_these_energies": {"favours_the_defect": "most", "chemical_potentials_from_elements_at_0_K_eV": {"Se": -0.47, "Ge": 0.0}, "in_equilibrium_with": ["solid GeSe₂ from the Materials Project"]}, "unpaired_electrons": {"+2": 0, "+1": 1, "0": 0}, "capture_of_a_carrier": {"check_of_the_relaxation_energy": {"method": "r²SCAN in VASP, on its own structures, corrected for each cell's size", "in_the_first_supercell_at_one_k_point_eV": 0.1, "in_128_atoms_with_four_k_points_eV": 0.02, "note": "If the defect's level is nearly degenerate, those four can hide a real Jahn–Teller distortion, and that cell's value may itself be too low."}, "doubt": "In r²SCAN a larger supercell with four k-points makes the relaxation energy 80% lower. If the defect's level is nearly degenerate, those four can hide a real Jahn–Teller distortion, and that cell's value may itself be too low. Neither cell's value is known to be right. This capture's own is the first cell's, so it and the distance, Huang–Rhys factor, barrier and emission that go with it can't be trusted. The zero-phonon line doesn't depend on it.", "charge_before": 0, "captures": "hole", "zero_phonon_line_eV": 0.52, "relaxation_energy_eV": 0.1, "mean_phonon_energy_meV": 22, "huang_rhys_factor": null, "classical_barrier_to_nonradiative_capture_eV": null, "emission_peak_if_radiative_eV": null, "emission_width_at_300_K_eV": null}}, "bader_charges": {"method": "Bader's partition of r²SCAN's density in our DFT code, on VASP's structures and spins, in units of e. They are usually much smaller than formal charges.", "by_the_cell's_charge": {"+2": {"guest": -0.56, "atom_that_it_replaces": 0.0, "nearest_neighbours": [{"element": "Ge", "count": 4, "mean_charge": 0.19, "in_the_perfect_crystal": 0.0}]}, "+1": {"guest": -0.53, "atom_that_it_replaces": 0.0, "nearest_neighbours": [{"element": "Ge", "count": 4, "mean_charge": 0.14, "in_the_perfect_crystal": 0.0}]}, "0": {"guest": -0.49, "atom_that_it_replaces": 0.0, "nearest_neighbours": [{"element": "Ge", "count": 4, "mean_charge": 0.1, "in_the_perfect_crystal": 0.0}]}}}, "second_code": {"method": "Our DFT code repeated the stable states in r²SCAN as single points on VASP's structures and spins, with its own PAW files and its own energies of the elements. It then searched each for a lower electronic state, with the spin free and the atoms held. The structures, the band edges, any change in a larger supercell and any hydrogen-like estimate are taken from the first calculation, so those aren't checked.", "levels_above_valence_band": {"(+2/+1)": {"VASP_eV": 0.18, "dft_eV": 0.19, "difference_as_percent_of_the_gap": 0.7}, "(+1/0)": {"VASP_eV": 0.52, "dft_eV": 0.52, "difference_as_percent_of_the_gap": -0.3}}, "formation_energy_from_the_elements_in_mid_gap": {"VASP_eV": 1.44, "dft_eV": 1.43, "difference_as_percent": -0.3}, "search_by_charge": {"+2": "It found no state more than 0.05 eV lower.", "+1": "It found no state more than 0.05 eV lower.", "0": "It found no state more than 0.05 eV lower."}}, "g0w0": {"method": "Our DFT code ran G₀W₀ from r²SCAN, without spin–orbit coupling, on the host's own cell, with a k-mesh of 4×4×4, and on the defect's closed shells, with the supercell's 54 sites and one k-point. A closed shell's quasiparticle gives the level with the atoms held, and our own code corrects that for the cell's size, taking its charge as a point. VASP's energy of the relaxation that follows is added where an electron leaves, and subtracted where one arrives. A level that takes several electrons at once is the mean of its steps. These levels weren't converged in the cell's size or checked against measurements, and a d or f level can depend strongly on the functional from which G₀W₀ starts.", "host's_gap_eV": 0.74, "levels": {"(+2/+1)": {"r²SCAN's_level_as_percent_of_HSE06's_gap": 24, "G₀W₀'s_level_above_its_valence_band_eV": 0.3, "as_percent_of_its_gap": 40, "steps": [{"from_charge": 2, "to_charge": 1, "G₀W₀'s_level_with_the_atoms_held_eV": 0.28, "r²SCAN's_relaxation_energy_eV": 0.09, "change_in_a_larger_supercell_eV": 0.11}]}, "(+1/0)": {"r²SCAN's_level_as_percent_of_HSE06's_gap": 69, "G₀W₀'s_level_above_its_valence_band_eV": 0.66, "as_percent_of_its_gap": 88, "steps": [{"from_charge": 0, "to_charge": 1, "G₀W₀'s_level_with_the_atoms_held_eV": 0.53, "r²SCAN's_relaxation_energy_eV": 0.1, "change_in_a_larger_supercell_eV": 0.02}]}}}}, "HSE06": {"method": {"name": "HSE06 supercell at one k-point, with the atoms relaxed from where r²SCAN left them after a search in PBEsol, and corrected for its size, with r²SCAN's changes of energy in a larger supercell of 128 atoms at four k-points", "program": "Our DFT code, after the semilocal runs in VASP 6.6.1, with our own scripts for the search, the relaxations and the size correction", "known_error": "As it's run here, against 18 measured levels of s and p elements on a site (13 in Si or Ge), this method was 0.08 eV off on average, or 9% of the gap (36% at worst), and mostly too high, where guessing mid-gap is 32% off. That passed our mark. For impurities of all sorts it missed our pass mark in Ge, since it lacked over a fifth of the levels and it often mistook the change from one guest to another: 30 levels were 24% of the gap off on average, and mostly too high. The tests of the method as it's run here weren't blind: the calculation, and our rules for which values count, were refined after results on those cases had been seen, though nothing was fitted to them."}, "values": {"host_band_gap_eV": 0.76, "stable_charges": [2, 1, 0], "transition_levels": [{"charges": "+2/+1", "above_valence_band_eV": 0.28, "below_conduction_band_eV": 0.48}, {"charges": "+1/0", "above_valence_band_eV": 0.59, "below_conduction_band_eV": 0.17}], "capture_of_a_carrier": {"check_of_the_relaxation_energy": {"method": "r²SCAN in VASP, on its own structures, corrected for each cell's size", "in_the_first_supercell_at_one_k_point_eV": 0.09, "in_128_atoms_with_four_k_points_eV": 0.02, "note": "If the defect's level is nearly degenerate, those four can hide a real Jahn–Teller distortion, and that cell's value may itself be too low."}, "doubt": "In r²SCAN a larger supercell with four k-points makes the relaxation energy 78% lower. If the defect's level is nearly degenerate, those four can hide a real Jahn–Teller distortion, and that cell's value may itself be too low. Neither cell's value is known to be right. This capture's own is the first cell's, so it and the distance, Huang–Rhys factor, barrier and emission that go with it can't be trusted. The zero-phonon line doesn't depend on it.", "charge_before": 2, "captures": "electron", "zero_phonon_line_eV": 0.48, "relaxation_energy_eV": 0.09, "mean_phonon_energy_meV": 24, "huang_rhys_factor": null, "classical_barrier_to_nonradiative_capture_eV": null, "emission_peak_if_radiative_eV": null, "emission_width_at_300_K_eV": null}}}, "DD-RSH-CAM": {"method": {"name": "DD-RSH-CAM supercell at one k-point, with the atoms relaxed from where r²SCAN left them after a search in PBEsol, and corrected for its size, with r²SCAN's changes of energy in a larger supercell of 128 atoms at four k-points", "program": "Our DFT code, after the semilocal runs in VASP 6.6.1, with our own scripts for the search, the relaxations and the size correction", "known_error": "As it's run here, against 16 measured levels of s and p elements on a site (13 in Si or Ge), this method was 0.10 eV off on average, or 10% of the gap (42% at worst), and mostly too high, where guessing mid-gap is 31% off. That passed our mark. It gave no value for 2 more. For impurities of all sorts it missed our pass mark in Ge, since it lacked over a fifth of the levels and it often mistook the change from one guest to another: 30 levels were 23% of the gap off on average, and mostly too high. The tests of the method as it's run here weren't blind: the calculation, and our rules for which values count, were refined after results on those cases had been seen, though nothing was fitted to them."}, "values": {"host_band_gap_eV": 0.71, "stable_charges": [2, 1, 0], "transition_levels": [{"charges": "+2/+1", "above_valence_band_eV": 0.21, "below_conduction_band_eV": 0.51}, {"charges": "+1/0", "above_valence_band_eV": 0.5, "below_conduction_band_eV": 0.21}], "capture_of_a_carrier": {"check_of_the_relaxation_energy": {"method": "r²SCAN in VASP, on its own structures, corrected for each cell's size", "in_the_first_supercell_at_one_k_point_eV": 0.1, "in_128_atoms_with_four_k_points_eV": 0.02, "note": "If the defect's level is nearly degenerate, those four can hide a real Jahn–Teller distortion, and that cell's value may itself be too low."}, "doubt": "In r²SCAN a larger supercell with four k-points makes the relaxation energy 80% lower. If the defect's level is nearly degenerate, those four can hide a real Jahn–Teller distortion, and that cell's value may itself be too low. Neither cell's value is known to be right. This capture's own is the first cell's, so it and the distance, Huang–Rhys factor, barrier and emission that go with it can't be trusted. The zero-phonon line doesn't depend on it.", "charge_before": 0, "captures": "hole", "zero_phonon_line_eV": 0.5, "relaxation_energy_eV": 0.09, "mean_phonon_energy_meV": null, "huang_rhys_factor": null, "classical_barrier_to_nonradiative_capture_eV": null, "emission_peak_if_radiative_eV": null, "emission_width_at_300_K_eV": null}}}}, "formation_energy_from_the_elements_in_mid_gap": {"about": "The guest comes from its element at 0 K, and any atom that it replaces returns to its own, so no compound limits their chemical potentials. The Fermi level is in the middle of HSE06's gap, and each method has its own lowest charge there. The elements have r²SCAN's structures and magnetic orders in each method, but for weak moments and moves worth under 0.05 eV, and any change that r²SCAN found in a larger supercell is added in each. Unless it's noted otherwise, the r²SCAN and rev-vdW-DF2 values are VASP's, shifted by our DFT code's difference from it on single points in r²SCAN. The HSE06 value comes from the same code and supercells as its levels, with no dispersion forces. The rev-vdW-DF2 value comes from single points in VASP on r²SCAN's structures and spins, at each charge within 0.5 eV of the lowest in r²SCAN. HSE06's and rev-vdW-DF2's formation energies haven't been checked against measurements.", "r²SCAN": {"program": "VASP, shifted towards our DFT code", "charge": 1, "energy_eV": 1.43}, "HSE06": {"program": "our DFT code", "charge": 1, "energy_eV": 1.46, "by_charge_with_fermi_level_at_valence_band_top_eV": {"+2": 0.8, "+1": 1.08, "0": 1.67}}, "rev-vdW-DF2": {"program": "VASP, shifted towards our DFT code", "charge": 1, "energy_eV": 1.26}, "agreement": {"on_the_sign": "they agree", "spread_eV": 0.2, "spread_as_percent_of_the_mean_size": 14}}, "explaining_quantities": {"about": "These are for the first supercell, and the charges that came out stable, except those whose energy is only an estimate. Each functional relaxes from the last one's structure, and stops once it's predicted to gain under 8 meV more (16 in r²SCAN, after its first step), so distances may be a few hundredths of an Å off its own minimum, or still the last one's. One k-point can split bonds that should be equal, by as much as 6% for a soft centre in a narrow gap, and so a splitting of that size doesn't show a real distortion. A guest's move off its site may be false too. Orbitals are Kohn–Sham ones at the supercell's one k-point, which misses the band edges, and count from that functional's own valence-band top with no correction for the cell's charge, so they aren't transition levels. The nearest atoms needn't all be bonded.", "host_band_edges_on_r²SCAN's_structure_with_the_mean_potentials_aligned": {"r²SCAN": {"valence_band_top_eV": 0.0, "conduction_band_bottom_eV": 0.39}, "HSE06": {"valence_band_top_eV": -0.14, "conduction_band_bottom_eV": 0.62}}, "host_static_permittivity_in_r²SCAN_principal_values": [17.6, 17.6, 17.6], "r²SCAN": {"moments_and_shares": "within VASP's atomic spheres", "nearest_atoms_of_the_replaced_atom_Å": {"Ge": [2.45, 2.45, 2.46, 2.46]}, "by_charge": {"+2": {"no_atom_moved_in_this_functional": true, "nearest_atoms_Å": {"Ge": [2.59, 2.6, 2.61, 2.61]}, "guest_off_its_site_Å": 0.06, "largest_move_of_a_host_atom_Å": 0.17, "the_cell's_moment_μB": 0, "highest_filled_orbital": {"eV": -0.35, "percent_on_the_guest": 2}, "lowest_empty_orbital": {"eV": 0.26, "percent_on_the_guest": 16}}, "+1": {"no_atom_moved_in_this_functional": true, "nearest_atoms_Å": {"Ge": [2.57, 2.57, 2.61, 2.61]}, "guest_off_its_site_Å": 0.01, "largest_move_of_a_host_atom_Å": 0.16, "the_cell's_moment_μB": 1, "moment_on_the_guest_μB": 0.08, "highest_filled_orbital": {"eV": 0.16, "percent_on_the_guest": 16}, "lowest_empty_orbital": {"eV": 0.5, "percent_on_the_guest": 15}}, "0": {"no_atom_moved_in_this_functional": true, "nearest_atoms_Å": {"Ge": [2.55, 2.56, 2.59, 2.59]}, "largest_move_of_a_host_atom_Å": 0.21, "the_cell's_moment_μB": 0, "highest_filled_orbital": {"eV": 0.38, "percent_on_the_guest": 16}, "lowest_empty_orbital": {"eV": 1.0, "percent_on_the_guest": 6}}}}, "HSE06": {"moments_and_shares": "Hirshfeld's and Voronoi's, in our DFT code", "nearest_atoms_of_the_replaced_atom_Å": {"Ge": [2.45, 2.45, 2.46, 2.46]}, "by_charge": {"+2": {"no_atom_moved_in_this_functional": true, "nearest_atoms_Å": {"Ge": [2.59, 2.6, 2.61, 2.61]}, "guest_off_its_site_Å": 0.06, "largest_move_of_a_host_atom_Å": 0.17, "the_cell's_moment_μB": 0, "highest_filled_orbital": {"eV": -0.43, "percent_on_the_guest": 1}, "lowest_empty_orbital": {"eV": 0.65, "percent_on_the_guest": 13}}, "+1": {"no_atom_moved_in_this_functional": true, "nearest_atoms_Å": {"Ge": [2.57, 2.57, 2.61, 2.61]}, "guest_off_its_site_Å": 0.01, "largest_move_of_a_host_atom_Å": 0.16, "the_cell's_moment_μB": 1, "moment_on_the_guest_μB": 0.13, "highest_filled_orbital": {"eV": 0.24, "percent_on_the_guest": 13}, "lowest_empty_orbital": {"eV": 0.87, "percent_on_the_guest": 12}}, "0": {"no_atom_moved_in_this_functional": true, "nearest_atoms_Å": {"Ge": [2.55, 2.56, 2.59, 2.59]}, "largest_move_of_a_host_atom_Å": 0.21, "the_cell's_moment_μB": 0, "highest_filled_orbital": {"eV": 0.44, "percent_on_the_guest": 13}, "lowest_empty_orbital": {"eV": 1.38, "percent_on_the_guest": 6}}}}, "DD-RSH-CAM": {"moments_and_shares": "Hirshfeld's and Voronoi's, in our DFT code", "nearest_atoms_of_the_replaced_atom_Å": {"Ge": [2.45, 2.45, 2.46, 2.46]}, "by_charge": {"+2": {"no_atom_moved_in_this_functional": true, "nearest_atoms_Å": {"Ge": [2.59, 2.6, 2.61, 2.61]}, "guest_off_its_site_Å": 0.06, "largest_move_of_a_host_atom_Å": 0.17, "the_cell's_moment_μB": 0, "highest_filled_orbital": {"eV": -0.39, "percent_on_the_guest": 1}, "lowest_empty_orbital": {"eV": 0.53, "percent_on_the_guest": 13}}, "+1": {"no_atom_moved_in_this_functional": true, "nearest_atoms_Å": {"Ge": [2.57, 2.57, 2.61, 2.61]}, "guest_off_its_site_Å": 0.01, "largest_move_of_a_host_atom_Å": 0.16, "the_cell's_moment_μB": 1, "moment_on_the_guest_μB": 0.13, "highest_filled_orbital": {"eV": 0.21, "percent_on_the_guest": 13}, "lowest_empty_orbital": {"eV": 0.74, "percent_on_the_guest": 12}}, "0": {"no_atom_moved_in_this_functional": true, "nearest_atoms_Å": {"Ge": [2.55, 2.56, 2.59, 2.59]}, "largest_move_of_a_host_atom_Å": 0.21, "the_cell's_moment_μB": 0, "highest_filled_orbital": {"eV": 0.39, "percent_on_the_guest": 12}, "lowest_empty_orbital": {"eV": 1.27, "percent_on_the_guest": 6}}}}}, "structure": {"host": {"relaxed_in": "r²SCAN", "relaxed_by": "our DFT code", "origin_choice": 2, "cell": {"a": 5.676}, "sites": [["Ge", "8a", 0.125, 0.125, 0.125]], "starting_structure": "a measured one from the Crystallography Open Database"}, "defect_in_r²SCAN": {"supercell_vectors_Å": [[8.515, -8.515, 0.0], [8.515, 0.0, 8.515], [0.0, -8.515, 8.515]], "the_16_nearest_atoms_from_the_guest_by_charge_Å": {"+2": [["Ge", 1.52, 1.51, -1.46], ["Ge", -1.53, -1.52, -1.45], ["Ge", -1.49, 1.48, 1.55], ["Ge", 1.48, -1.49, 1.55], ["Ge", -0.04, 2.85, -2.81], ["Ge", 2.86, -0.04, -2.81], ["Ge", 0.03, -2.86, -2.81], ["Ge", -2.87, 0.03, -2.81], ["Ge", -2.85, 2.84, 0.02], ["Ge", 2.85, -2.85, 0.02], ["Ge", 2.86, 2.86, 0.12], ["Ge", -2.87, -2.87, 0.12], ["Ge", 0.05, 2.85, 2.91], ["Ge", 2.85, 0.05, 2.91], ["Ge", -0.06, -2.86, 2.91], ["Ge", -2.86, -0.06, 2.91]], "+1": [["Ge", 1.48, 1.48, -1.49], ["Ge", -1.47, -1.48, -1.5], ["Ge", -1.51, 1.54, 1.48], ["Ge", 1.54, -1.51, 1.48], ["Ge", -2.84, -2.84, 0.05], ["Ge", -2.84, 0.04, -2.85], ["Ge", 0.04, -2.84, -2.85], ["Ge", -2.84, 0.0, 2.86], ["Ge", 0.0, -2.84, 2.86], ["Ge", -0.03, 2.86, -2.84], ["Ge", 2.86, -0.02, -2.84], ["Ge", 2.85, 2.85, 0.05], ["Ge", 2.86, 0.02, 2.86], ["Ge", 0.02, 2.86, 2.86], ["Ge", 2.88, -2.86, -0.02], ["Ge", -2.86, 2.88, -0.02]], "0": [["Ge", -1.4, -1.41, -1.6], ["Ge", 1.45, 1.45, -1.54], ["Ge", 1.62, -1.51, 1.34], ["Ge", -1.5, 1.63, 1.35], ["Ge", -2.8, 0.08, 2.74], ["Ge", 0.08, -2.81, 2.75], ["Ge", -2.79, -2.79, -0.08], ["Ge", 2.89, 0.01, 2.76], ["Ge", 0.01, 2.9, 2.76], ["Ge", 2.86, 2.86, -0.05], ["Ge", -2.8, 0.06, -2.94], ["Ge", 0.08, -2.81, -2.94], ["Ge", 2.86, 0.0, -2.91], ["Ge", 0.0, 2.87, -2.92], ["Ge", -2.86, 2.93, -0.11], ["Ge", 2.94, -2.87, -0.1]]}}}, "notes": {"on all the methods": ["Charges from +2 to −2 were calculated, in a supercell of 54 atoms whose images lie 12.0 Å apart. There, at one mean-value k-point, away from Γ, VASP relaxed 72 defect structures with PBEsol, and then, with r²SCAN, the best at each charge that the defect held. A relaxation stops, often at its first step in the second functional, once it is predicted to gain under 4 meV more in the first or 8 meV in the second (16 after its first step), and that gain is counted. One that runs out of steps may have up to 50 meV left. The size correction (after Kumagai and Oba) uses a static permittivity of 17.6. Across a direct gap of only 0.35 eV that permittivity may be too large, and so the correction too small. Of the structures in PBEsol, 44 began from random distortions, at charges of +2, +1, 0, −1 and −2. Where PBEsol left other forms near the best there, the lowest few were relaxed in r²SCAN too. Next, four in PBEsol began from the best structure of a nearby charge. Of the forms from PBEsol, the best with the guest on its site was also relaxed in r²SCAN, however high it lay, at −1 and −2. That stage lowered the first supercell's own state by 0.12 eV at −1. Since the first supercell's size can decide between close structures, one more of them, at a charge of 0, was relaxed in r²SCAN in a larger one too. No clearly lower state came of that.", "That near the valence-band top, and at so high a charge, (+2/+1) may not lie in the gap at all, given the error of the correction for the cell's size.", "Only the nearest neighbours are listed, so longer bonds may be left out.", "Every value leaves out spin–orbit coupling, which in r²SCAN narrows the host's gap by 0.09 eV (26%).", "The host was relaxed with its symmetry kept. On a coarser k-mesh that both codes took, VASP's gap with the supercell's PAW files differs from our DFT code's in HSE06 by −0.033 eV (−4.3%), and in DD-RSH-CAM by −0.028 eV (−4.0%).", "DD-RSH-CAM's share of exact exchange comes from the electronic permittivity in r²SCAN, and wasn't made self-consistent. Fitted to the screening in the random-phase approximation on r²SCAN's bands, its inverse range is 1.20 Å⁻¹.", "On r²SCAN's lattice Ge's conduction-band bottom lies at Γ in r²SCAN, and in HSE06 the valleys at Γ and L are level to within 0.01 eV. A shallow donor's estimate takes the mass at Γ, which is much lighter, so it is too shallow.", "The search can still miss a lower structure. In 91 settled defects of a random sample, twelve further random starting structures at each charge that they held lowered the least energy at some Fermi level by over 0.1 eV in 11, in r²SCAN's first supercell. The median of those falls was 0.4 eV (17% of the gap), and the largest 1.9 eV. Counting unstable charges too, 27 of 424 states fell by over 0.1 eV. This record's values include no such further random structures.", "At a charge of −1, the search's last stage replaced its earlier state, for a gain of under 0.5 eV. That earlier state could still be the lower in a larger supercell or a hybrid.", "To scale any error here, 0.1 eV is 13% of this crystal's gap in HSE06. The tests and other runs of ours that the methods' notes cite mostly used earlier builds of the programs."], "on r²SCAN": ["Aligned by the mean electrostatic potential, HSE06's valence-band top lies 0.14 eV below r²SCAN's, and its conduction-band bottom 0.23 eV above r²SCAN's, whose gap is 0.39 eV with the supercell's settings. Unless it is said below, a deep level stays put while those edges move, so its depth changes by that edge's shift.", "With r²SCAN, VASP also relaxed the states that are stable or nearly so in a larger supercell, of 128 atoms whose images lie 16.1 Å apart, and corrected them likewise. That changed their energies by −0.02 eV at +2, +0.09 eV at +1, +0.11 eV at 0, +0.10 eV at −1 and +0.59 eV at −2. In that cell they and the perfect crystal were last relaxed with four k-points in place of one, which by itself changed their energies by up to 0.28 eV. But at −1 the run with four can't be used, as it didn't finish, moved the far atoms too or brought one of the defect's levels into a band. So the energy there is less sure, and takes that change from the nearest charge that has its own. The results include those changes, while the structures and the relaxation that follows a capture are the first cell's. Any other charge takes the change of the nearest one that was repeated. Counting from the valence-band top, the first cell alone gave (+2/+1) at 0.07 eV; (+1/0) at 0.50 eV. A still larger cell might move (+2/+1) by up to as much again, either way.", "No negative state was found to be stable in the gap (though the crossing (0/−1) lies only 0.25 eV inside the conduction band).", "At a charge of +2, it has 4 Ge at 2.60 Å, where Ge had 4 Ge at 2.46 Å. At a charge of +1, with one unpaired electron and 56% of the atoms' spin on two Ge and one Se, it has 4 Ge at 2.57 to 2.61 Å, where Ge had 4 Ge at 2.46 Å. At a charge of 0, it has 4 Ge at 2.55 to 2.59 Å, where Ge had 4 Ge at 2.46 Å.", "At a charge of −2 it or the atoms near it can rearrange, but the best such structure that was found misses being stable by 0.76 eV where it comes nearest: it has 3 Ge at 2.39 to 2.83 Å, where Ge had 4 Ge at 2.46 Å (of which 1 Ge is now 3.40 Å away), and lies 1.6 Å off the site.", "At a charge of 0 the defect can capture a hole from the valence-band top, which frees 0.52 eV. The atoms then move, by 2.4 amu^½ Å in mass-weighted distance, and give 0.10 eV to phonons. By the forces that set off that motion, the phonons' mean energy is 22 meV. Any error in HSE06's gap passes into these energies. In our tests of an earlier version of this method in GaN, emission peaks were 0.15 to 0.9 eV too low, or 4 to 26% of its gap. In r²SCAN a larger supercell with four k-points makes the relaxation energy 80% lower. If the defect's level is nearly degenerate, those four can hide a real Jahn–Teller distortion, and that cell's value may itself be too low. Neither cell's value is known to be right. This capture's own is the first cell's, so it and the distance, Huang–Rhys factor, barrier and emission that go with it can't be trusted. The zero-phonon line doesn't depend on it.", "The chemical potentials rest on energies at 0 K in r²SCAN, by our DFT code, of the elements, the host and any competing phases, each relaxed within its symmetry and searched for lower magnetic states in small cells. Those phases were picked from lists of known and predicted crystals by earlier calculations and learned potentials' estimates, so one may have been missed. Unmeasured cells that seem to be only the host with a little of the guest weren't counted."], "on HSE06": ["Our DFT code then relaxed the perfect cell and five of the defect's structures in HSE06, on the same lattice. The perfect cell's atoms hardly moved. The valence-band top is the perfect cell's highest level, moved by HSE06's step from its k-point to the true top, and the gap of 0.8 eV is HSE06's by our DFT code.", "At each structure's end our DFT code searched for a lower electronic state, with the net spin free. The atoms were held in that search, so it can miss a state that is lower only once they have moved. For the states that count it found none more than 0.03 eV lower.", "With r²SCAN, VASP also relaxed the states that are stable or nearly so in a larger supercell, of 128 atoms whose images lie 16.1 Å apart, and corrected them likewise. That changed their energies by −0.02 eV at +2, +0.09 eV at +1, +0.11 eV at 0, +0.10 eV at −1 and +0.59 eV at −2. In that cell they and the perfect crystal were last relaxed with four k-points in place of one, which by itself changed their energies by up to 0.28 eV. But at −1 the run with four can't be used, as it didn't finish, moved the far atoms too or brought one of the defect's levels into a band. So the energy there is less sure, and takes that change from the nearest charge that has its own. HSE06 wasn't run in that cell, and its energies at those charges are given the same changes. A still larger cell might move a level by up to as much again, either way. Any other charge takes the change of the nearest one that was repeated.", "As the Fermi level rises through the gap, the defect's charge goes from +2 to +1, then 0. (+2/+1) lies 0.28 eV above the valence-band top and 0.48 eV below the conduction-band bottom. (+1/0) lies 0.59 eV above the valence-band top and 0.17 eV below the conduction-band bottom. No negative state was found to be stable in the gap (though the crossing (0/−1) lies only 0.28 eV inside the conduction band).", "Counting from the valence-band top, the study from r²SCAN's energies, in the same gap, has (+2/+1) at 0.18 eV; (+1/0) at 0.52 eV.", "At a charge of +2, it has 4 Ge at 2.60 Å, where Ge had 4 Ge at 2.46 Å. At a charge of +1, with one unpaired electron and 47% of the atoms' spin on two Ge and one Se, it has 4 Ge at 2.57 to 2.61 Å, where Ge had 4 Ge at 2.46 Å. At a charge of 0, it has 4 Ge at 2.55 to 2.59 Å, where Ge had 4 Ge at 2.46 Å.", "At a charge of −2 it can rearrange, but the best such structure that was found misses being stable by 0.76 eV where it comes nearest: it has 3 Ge at 2.38 to 2.85 Å, where Ge had 4 Ge at 2.46 Å (of which 1 Ge is now 3.38 Å away), and lies 1.6 Å off the site.", "The defect's own relaxation in HSE06 gained 0.00 eV at +2, 0.00 eV at +1, 0.00 eV at 0, 0.02 eV at −1 and 0.02 eV at −2.", "At a charge of +2 the defect can capture an electron from the conduction-band bottom, which frees 0.48 eV. The atoms then move, by 1.7 amu^½ Å in mass-weighted distance, and give 0.09 eV to phonons. By the forces that set off that motion, the phonons' mean energy is 24 meV. Any error in HSE06's gap passes into these energies. This hybrid's light, as it's calculated here, wasn't checked against measurement. In r²SCAN a larger supercell with four k-points makes the relaxation energy 78% lower. If the defect's level is nearly degenerate, those four can hide a real Jahn–Teller distortion, and that cell's value may itself be too low. Neither cell's value is known to be right. This capture's own is the first cell's, so it and the distance, Huang–Rhys factor, barrier and emission that go with it can't be trusted. The zero-phonon line doesn't depend on it."], "on DD-RSH-CAM": ["Our DFT code then relaxed the perfect cell and five of the defect's structures in DD-RSH-CAM, on the same lattice. The perfect cell's atoms hardly moved. The valence-band top is the perfect cell's highest level, moved by DD-RSH-CAM's step from its k-point to the true top, and the gap of 0.7 eV is DD-RSH-CAM's by our DFT code. DD-RSH-CAM's share of exact exchange falls from 100% at short range to 6% at long range, which is the inverse of the crystal's electronic permittivity, and is half way between at 0.4 Å.", "At each structure's end our DFT code searched for a lower electronic state, with the net spin free. The atoms were held in that search, so it can miss a state that is lower only once they have moved. For the states that count it found none more than 0.03 eV lower.", "With r²SCAN, VASP also relaxed the states that are stable or nearly so in a larger supercell, of 128 atoms whose images lie 16.1 Å apart, and corrected them likewise. That changed their energies by −0.02 eV at +2, +0.09 eV at +1, +0.11 eV at 0, +0.10 eV at −1 and +0.59 eV at −2. In that cell they and the perfect crystal were last relaxed with four k-points in place of one, which by itself changed their energies by up to 0.28 eV. But at −1 the run with four can't be used, as it didn't finish, moved the far atoms too or brought one of the defect's levels into a band. So the energy there is less sure, and takes that change from the nearest charge that has its own. DD-RSH-CAM wasn't run in that cell, and its energies at those charges are given the same changes. A still larger cell might move a level by up to as much again, either way. Any other charge takes the change of the nearest one that was repeated.", "As the Fermi level rises through the gap, the defect's charge goes from +2 to +1, then 0. (+2/+1) lies 0.21 eV above the valence-band top and 0.51 eV below the conduction-band bottom. (+1/0) lies 0.50 eV above the valence-band top and 0.21 eV below the conduction-band bottom. No negative state was found to be stable in the gap (though the crossing (0/−1) lies only 0.23 eV inside the conduction band).", "Counting from the valence-band top, the study from r²SCAN's energies, in HSE06's gap of 0.8 eV, has (+2/+1) at 0.18 eV; (+1/0) at 0.52 eV. That puts (+2/+1) 0.58 eV and (+1/0) 0.24 eV below HSE06's conduction-band bottom.", "At a charge of +2, it has 4 Ge at 2.60 Å, where Ge had 4 Ge at 2.46 Å. At a charge of +1, with one unpaired electron and 53% of the atoms' spin on three Ge and one Se, it has 4 Ge at 2.57 to 2.61 Å, where Ge had 4 Ge at 2.46 Å. At a charge of 0, it has 4 Ge at 2.55 to 2.59 Å, where Ge had 4 Ge at 2.46 Å.", "At a charge of −2 it can rearrange, but the best such structure that was found misses being stable by 0.61 eV where it comes nearest: it has 3 Ge at 2.38 to 2.84 Å, where Ge had 4 Ge at 2.46 Å (of which 1 Ge is now 3.36 Å away), and lies 1.6 Å off the site.", "The defect's own relaxation in DD-RSH-CAM gained 0.00 eV at +2, 0.00 eV at +1, 0.00 eV at 0, 0.02 eV at −1 and 0.03 eV at −2.", "At a charge of 0 the defect can capture a hole from the valence-band top, which frees 0.50 eV. The atoms then move, by 2.4 amu^½ Å in mass-weighted distance, and give 0.09 eV to phonons. They relax too little within the cell for the phonons' energy to be told from noise. Any error in DD-RSH-CAM's gap passes into these energies. This hybrid's light, as it's calculated here, wasn't checked against measurement. In r²SCAN a larger supercell with four k-points makes the relaxation energy 80% lower. If the defect's level is nearly degenerate, those four can hide a real Jahn–Teller distortion, and that cell's value may itself be too low. Neither cell's value is known to be right. This capture's own is the first cell's, so it and the distance, Huang–Rhys factor, barrier and emission that go with it can't be trusted. The zero-phonon line doesn't depend on it."]}, "run_times": ["HSE06 single point, with a search for lower states, in our DFT code (54 atoms): 136 s on 8 vCPUs (AMD EPYC).", "HSE06 relaxation, with a search for lower states, in our DFT code, 3 runs (54 atoms): 59 to 685 s each on 8 vCPUs (AMD EPYC).", "HSE06 band edges of the host in our DFT code (2 atoms): 6 s on 16 vCPUs (AMD EPYC).", "HSE06 relaxation, with a search for lower states, in our DFT code (54 atoms): 14 s on one H100.", "HSE06 relaxation, with a search for lower states, in our DFT code, 2 runs (54 atoms): 19 to 29 s each on one H200.", "DD-RSH-CAM single point, with a search for lower states, in our DFT code, 2 runs (54 atoms): 165 to 214 s each on 8 vCPUs (AMD EPYC).", "DD-RSH-CAM relaxation, with a search for lower states, in our DFT code, 3 runs (54 atoms): 87 to 1,123 s each on 8 vCPUs (AMD EPYC).", "DD-RSH-CAM band edges of the host in our DFT code (2 atoms): 5 s on 16 vCPUs (AMD EPYC).", "DD-RSH-CAM relaxation, with a search for lower states, in our DFT code, 2 runs (54 atoms): 17 to 19 s each on one H100.", "DD-RSH-CAM relaxation, with a search for lower states, in our DFT code (54 atoms): 30 s on one H200.", "HSE06 single point, with a search for lower states, in our DFT code (54 atoms): 20 s on one H200.", "HSE06 single point of a reference in our DFT code, 2 runs (2 to 3 atoms): 16 to 17 s each on 8 vCPUs (AMD EPYC).", "r²SCAN single point, with a search for lower states, in our DFT code, 4 runs (54 atoms): 52 to 97 s each on 8 vCPUs (AMD EPYC).", "r²SCAN single point of a reference in our DFT code, 2 runs (2 to 3 atoms): 3 s each on 8 vCPUs (AMD EPYC).", "G₀W₀ of the host in our DFT code (2 atoms): 4 s on 32 vCPUs (AMD EPYC).", "G₀W₀ of a doped supercell in our DFT code, 2 runs (54 atoms): 42 to 48 s each on 32 vCPUs (AMD EPYC)."]}